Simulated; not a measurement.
{"formula": "GdOCl", "space_group": "P4/nmm", "property": "effective masses", "method": {"name": "r²SCAN without spin–orbit coupling or phonons, as the bare bands' conductivity masses, averaged over each edge's carriers at 300 K", "program": "The DFT code and BoltzTraP2 26.3.1", "known_error": "We have no test on magnets, whose masses depend strongly on the functional."}, "notes": ["A carrier's mass is the harmonic mean over directions.", "The distance to the next band is the least at one k-point, among the states within 0.1 eV of the edge.", "Spin–orbit coupling on its heavy atoms can change the masses markedly.", "The moments are held in their order, which a real crystal may have lost at 300 K. Another order, even of nearly the same energy, can halve or double a heavy mass.", "Values are capped at 50 mₑ. A heavier mass is only rough, and the interpolation's noise can make it far too light.", "The remaining notes are on the crystal's structure and ground state.", "The gap in r²SCAN is typically 20 to 30% too narrow, by our tests.", "r²SCAN can choose the wrong magnetic order, or give one to a crystal that really has none."], "caution": "Some of these results are doubtful; see the notes after them.", "structure": {"origin_choice": 2, "cell": {"a": 3.935, "c": 6.759}, "sites": [["Gd", "2c", 0.25, 0.25, 0.1703], ["O", "2a", 0.75, 0.25, 0], ["Cl", "2c", 0.25, 0.25, 0.6303]], "relaxed_in": "r²SCAN", "starting_structure": "a calculated one from the Materials Project"}, "values": {"electron_mass_mₑ": 2.9, "electron_masses_by_direction_mₑ": {"in the ab plane": 1.9, "along c": "over 50"}, "electron_density_of_states_mass_mₑ": 2.8, "effective_density_of_conduction_states_at_300_K_per_cm3": 1.2e+20, "distance_to_the_next_conduction_band_of_its_spin_eV": 0.11, "hole_mass_mₑ": 2.2, "hole_masses_by_direction_mₑ": {"in the ab plane": 1.6, "along c": 8.4}, "hole_density_of_states_mass_mₑ": 6.9, "effective_density_of_valence_states_at_300_K_per_cm3": 4.5e+20, "distance_to_the_next_valence_band_of_its_spin_eV": 0.0}, "ground_state": {"method": "r²SCAN", "program": "dft", "energy_above_hull_meV_per_atom": 0, "magnetic_order": "antiferromagnetic"}, "notes_on_the_results": {"notes": ["Electrons: 1.95 mₑ in the ab plane and 120 along c, with a harmonic mean of 2.90. Their density-of-states mass, with all bands and valleys, is 2.80 mₑ. At the edge's own wavevector, the next band of its spin lies 0.17 eV higher. Among the states within 0.1 eV of the edge, that vertical distance falls to about 0.11 eV.", "Two bands of one spin meet at the valence top.", "The conduction bottom may be gadolinium's empty 4f level, as it chiefly was in 13 of the 29 crystals with Gd and a gap over 4 eV whose edges we analysed. The electrons' masses then depend strongly on where that level falls, and in one repeat a second code's was nearly three times as heavy.", "The magnetic cell is twice as large as the crystal's primitive cell. That folds the bands, so the next band can be the same one, brought from another wavevector."]}, "run_times": {"this_property": ["r²SCAN single point with band energies, 6 runs (12 atoms, 196 k-points, spin-polarised): from 10 s (bands at 40 k-points) to 25 s (bands at 320 k-points) on 16 vCPUs (AMD EPYC), summing to 1.9 min.", "BoltzTraP2, band interpolation and Boltzmann transport (12 atoms, 40 bands, 678 irreducible k-points): 38 s on 4 vCPUs (AMD EPYC).", "Together these used 33 vCPU-minutes."]}}